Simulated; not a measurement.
{"formula": "CoAs3", "space_group": "Im-3", "property": "the elastic constants, and the bulk, shear and Young's moduli", "method": {"name": "small strains, starting from the crystal as relaxed in rev-vdW-DF2", "program": "VASP 6.6.1", "run_in": "rev-vdW-DF2", "as_run": ["VASP strained the relaxed crystal, in rev-vdW-DF2."], "in_general": "The cell is strained slightly along each independent direction, its atoms are relaxed, and the elastic constants are read from the stresses, in the ground state's own method and magnetic order. The moduli are Hill's means for a dense polycrystal at 0 K. They say how a perfect crystal gives at first, and nothing of when it yields or breaks. Our DFT code, VASP or ABINIT gives the forces and stresses, and our own scripts fit the constants to them. Outside our DFT code they also relax the atoms, and they correct VASP's stress for its cutoff."}, "notes": ["VASP strained the relaxed crystal, in rev-vdW-DF2."], "structure": {"cell": {"a": 8.232}, "sites": [["Co", "8c", 0.25, 0.25, 0.25], ["As", "24g", 0, 0.1516, 0.3408]], "relaxed_in": "rev-vdW-DF2", "starting_structure": "a measured one from the Crystallography Open Database"}, "values": {"bulk_modulus_in_GPa": 117, "shear_modulus_in_GPa": 86, "Young's_modulus_in_GPa": 208}, "notes_on_the_results": {"notes": ["Elastic constants in GPa (atoms relaxed under strains of about 2%): C₁₁ = 250, C₁₂ = 50.5, C₄₄ = 78.2.", "A polycrystal, by Hill's mean: bulk modulus 117 GPa, shear modulus 86.2 GPa, Young's modulus 208 GPa, Poisson's ratio 0.20."]}, "run_times": {"this_calculation": ["The learned potential PET-OMat, finite-difference Hessian to precondition DFT's relaxation, 2 runs (16 atoms): 10 to 11 s each on 4 vCPUs (AMD EPYC).", "VASP, rev-vdW-DF2 relaxation in a fixed cell for the elastic constants, 2 runs (16 atoms, 8×8×8 k-mesh, 3 steps): 17 to 25 min each on 32 vCPUs (AMD EPYC).", "Together these used 23 vCPU-hours."]}}